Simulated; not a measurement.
{"formula": "BaBiO3", "space_group": "C2/m", "property": "surface energy and band edges", "of": {"face": "(1 1 1)", "termination": "O, with O at 0.15 Å and O at 1.13 Å beneath it as cut"}, "method": {"name": "r²SCAN on a slab, with HSE06 for the band edges that are marked so", "program": "dft", "known_error": "In our tests on ten faces, ionisation energies were on average 0.4 eV off in HSE06 and 0.8 in r²SCAN, and up to 1.1 and 1.7 too low (MgO), and seven faces' affinities 0.3 and 0.4 eV off on average, and up to 0.9 and 1.2; the surface energy is untested."}, "notes": ["The slab is bare and stoichiometric. A learned potential (PET-OMat) chose its cut and starting positions, from which r²SCAN relaxed it, with its middle held. A reconstruction may have been missed.", "The values leave out spin–orbit coupling."], "caution": "The crystal's structure or ground state is in some doubt; see the notes after the results.", "structure": {"cell": {"a": 10.641, "b": 6.15, "c": 6.207, "beta": 125.33}, "sites": [["Ba", "4i", 0.2489, 0, 0.7425], ["Bi", "2a", 0, 0, 0], ["Bi", "2d", 0, 0.5, 0.5], ["O", "4i", 0.2606, 0, 0.1886], ["O", "8j", 0.0396, 0.2577, 0.3011]], "relaxed_in": "r²SCAN", "starting_structure": "a measured one from the Crystallography Open Database", "slab": {"atoms": 60, "thickness_A": 18.5, "surface_cell": {"a": 6.15, "b": 8.74, "gamma": 89.8}}}, "values": {"surface_energy_J_per_m2": 0.64, "ionisation_energy_eV": 4.75, "electron_affinity_eV": 4.46, "ionisation_energy_hse06_eV": 5.01, "electron_affinity_hse06_eV": 4.33, "gap_at_face_eV": 0.29, "tensile_surface_stress_averaged_over_directions_N_per_m": 0.0, "outer_atoms_move_out_from_slab_middle_A": {"O": -0.46}}, "ground_state": {"method": "r²SCAN", "program": "dft", "energy_above_hull_meV_per_atom": 0, "magnetic_order": "none"}, "notes_on_the_results": {"notes": ["The cut breaks 11.2 Ba–O (2.81 to 3.32 Å) and 7.4 Bi–O (2.13 to 2.30 Å) bonds per nm², besides 7.4 Ba–O (3.38 Å) contacts, for the two new faces together.", "The remaining notes are on the crystal's structure and ground state.", "In r²SCAN, a gap as narrow as this crystal's is often half the real one, or less."]}, "run_times": {"this_property": ["The learned potential PET-OMat, first guess at the structure, which DFT may not use (10 atoms): 10 s on 4 vCPUs (AMD EPYC).", "The learned potential PET-OMat, screening and relaxations of candidate slabs, 3 runs (at most 128 atoms): from 87 s (1 face) to 4.3 min (12 faces) on 16 vCPUs, summing to 7.8 min.", "r²SCAN relaxation in a fixed cell, 11 runs (cell with vacuum): from 4.3 min (40 atoms, 12 k-points, 9 steps) to 53 min (80 atoms, 12 k-points, 24 steps) on 16 vCPUs, summing to 2.7 h.", "r²SCAN single point, 18 runs: from 7 s (20 atoms, 105 k-points) to 5.9 min (80 atoms, 15 k-points, cell with vacuum) on 16 vCPUs, summing to 26 min.", "r²SCAN single point (10 atoms, 220 k-points): 50 s on 4 vCPUs (Intel Xeon).", "r²SCAN single point with band energies, 4 runs (cell with vacuum): from 4.0 min (60 atoms, 20 k-points, bands at 20 k-points) to 6.5 min (80 atoms, 15 k-points, bands at 17 k-points) on 16 vCPUs, summing to 21 min.", "r²SCAN single point with band energies, 2 runs (10 atoms, bands at 1 k-point): 21 s (105 k-points) and 23 s (5×5×5 k-mesh) on 4 vCPUs (Intel Xeon).", "HSE06 single point with band energies (10 atoms, 105 k-points, bands at 7 k-points): 2.0 min on 16 vCPUs (Intel Xeon).", "HSE06 single point, 3 runs (6 k-points, cell with vacuum): from 9.0 min (40 atoms) to 2.8 h (60 atoms) on 16 vCPUs, summing to 5.4 h.", "HSE06 single point, unfinished (60 atoms, 8 k-points, cell with vacuum): 5.0 h on 16 vCPUs (Intel Xeon).", "Together these used 225 vCPU-hours.", "These runs were for 5 cuts of its faces together."]}}